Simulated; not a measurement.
{"molecule": "PHEt", "what": "The cross section and rate for the ionisation of ethylhydridophosphorus by electrons, with its polarisability, in the gas", "formula": "C2H6P", "ligands": {"Et": "ethyl"}, "about": "Each species is calculated as one molecule in vacuum, in its lowest form found. Molecules are chosen to fill series, and some have never been made.", "series": ["The ions of MHEt, in the gas", "The ions of PHX, in the gas", "The ions of PHₙEt, in the gas", "The ions of PH₂₋ₙEtₙ, in the gas"], "method": {"structure": "The lowest form found of the neutral, a doublet, from starts that the learned potential OrbMol-v2 proposed. It was relaxed in ωB97X-D3(BJ), in PySCF.", "cross_section": "The binary-encounter-Bethe (BEB) model of Kim and Rudd (Phys. Rev. A 50, 3954), a formula with no fitted constant, on the binding and kinetic energies of Hartree–Fock orbitals from PySCF 2.15.1. Those are in def2-TZVP. The level with the largest share (96%) of the orbital that ωB97X-D3(BJ)'s ion lacks is moved to ωB97M-V's vertical ionisation energy, as is any that lies above that, and the others keep Hartree–Fock's energies, which are often too deep. The rates depend strongly on those levels, so they're rougher than the peak. It's the total over all the ions that a collision gives, but leaves out excitation followed by autoionisation. Orbitals of like energies are listed together. Atoms beyond Ne have that basis uncontracted, and SBKJC core potentials, after Huo and Kim (Chem. Phys. Lett. 319, 576). Ionisation from those cores is left out.", "on_G₀W₀'s_levels": "The same sum, on ωB97X-D3(BJ)'s orbitals in that basis, with their binding energies from PySCF's G₀W₀ (density-fitted, by analytic continuation), and with no level moved. Each estimates a band of the photoelectron spectrum, without spin–orbit coupling, though beyond about 20 eV a real band often breaks up into satellites. Levels that DFT puts deeper than 40 eV only keep DFT's energies, and are marked so. A level's make-up is Löwdin's, in the free atoms' orbitals. Each spin has levels of its own, which only roughly stand for the ion's multiplets.", "dipole_and_polarisability": "ωB97M-V without its VV10 term, in PySCF, with all electrons in x2c-TZVPPall and diffuse functions. The polarisability is the electronic part alone, from the dipole in small static fields."}, "checks_against_measurements": ["On 13 measured peak cross sections of main-group molecules (etchants, CO2 and halides of Si, Ga, Ge and Sn), BEB on Hartree–Fock's levels is off by a mean of 1.54 Å² (20.6%), and it misses the limits that were set beforehand (20% in values, 50% in their differences, and 85% of those with the right sign). Its mean signed error is -9.8%, and its largest is 3.71 Å². Its differences between related molecules are 38% off, and 10 of the 11 that are clearly not zero have the right sign. On those 13, BEB on G₀W₀'s levels is off by 22.7%, and misses the limits too. On 7 more (alcohols, oxides of nitrogen and C2H2), which are too few to judge, the two are off by 12.5% and 20.6%, or 16.1% and 19.5% with a rough value for SiMe4.", "The rates, and the cross sections away from the peak, aren't checked.", "On 240 measured photoelectron bands up to 20 eV, of 50 small closed-shell molecules with no metal (matched in order), G₀W₀ is off by a mean of 0.24 eV (1.6%) and at most 1.0 eV, which passes the limit of 3% that was set beforehand. On 58 measured first bands of closed shells, many with heavy atoms, G₀W₀ is off by a mean of 0.15 eV (1.3%) and at most 0.5 eV, which passes the limit of 3% that was set beforehand. Radicals' aren't checked.", "On 16 measured polarisabilities (of hydrides, halides, three metallocenes and OsO4), ωB97M-V is off by a mean of 0.31 Å³ (3.6%), which passes the limit of 6% that was set beforehand, as do its trends. It had no case like this one, so this counts as unchecked."], "vertical_ionisation_energy_eV": {"ωB97M-V": 8.57, "PBE0-D3(BJ)": 8.81, "r²SCAN-D4": 8.91, "B2GP-PLYP-D3(BJ)": 8.71, "CCSD(T)": 8.71}, "Hartree–Fock_orbitals_[binding_eV,kinetic_eV,electrons]": [[9.5, 16.7, 1, "moved to the ionisation energy"], [10.2, 18.1, 1], [10.7, 19.8, 1], [12.6, 26.0, 2], [13.7, 27.6, 2], [14.3, 29.9, 2], [16.1, 23.8, 2], [16.8, 23.8, 2], [19.6, 18.0, 1], [20.9, 21.5, 1], [23.6, 30.0, 1], [24.1, 26.2, 1], [28.3, 32.6, 2], [305.5, 435.9, 4]], "BEB_cross_section_Å²": {"10 eV": 0.199, "12 eV": 0.709, "15 eV": 1.8, "20 eV": 3.97, "30 eV": 7.05, "50 eV": 9.34, "70 eV": 9.63, "100 eV": 9.15, "200 eV": 6.99, "500 eV": 3.98, "1000 eV": 2.38}, "its_peak": {"eV": 66, "Å²": 9.64}, "BEB_rate_coefficient_for_Maxwellian_electrons_m³_per_s": {"kT = 2 eV": {"value": 3.7e-16, "with_the_methods'_highest_and_lowest_ionisation_energies": [3.2e-16, 3.7e-16]}, "kT = 3 eV": {"value": 2.6e-15, "with_the_methods'_highest_and_lowest_ionisation_energies": [2.4e-15, 2.6e-15]}, "kT = 5 eV": {"value": 1.5e-14, "with_the_methods'_highest_and_lowest_ionisation_energies": [1.4e-14, 1.5e-14]}, "kT = 10 eV": {"value": 7.2e-14, "with_the_methods'_highest_and_lowest_ionisation_energies": [7.1e-14, 7.2e-14]}}, "on_G₀W₀'s_levels": {"G₀W₀_levels_[binding_eV,kinetic_eV,electrons,make-up]": [[8.9, 16.8, 1, "93% P 3p"], [10.1, 19.1, 1, "58% P 3p"], [10.5, 20.2, 1, "56% P 3p"], [12.1, 26.4, 2, "38% C 2p, 30% H 1s"], [13.1, 28.2, 2, "52% C 2p, 44% H 1s"], [13.5, 30.4, 2, "68% C 2p, 24% H 1s"], [15.2, 24.0, 2, "55% C 2p, 29% H 1s"], [15.8, 24.2, 2, "64% C 2p, 30% H 1s"], [18.2, 20.1, 1, "36% P 3s, 28% H 1s"], [18.8, 22.8, 1, "32% P 3s, 29% H 1s"], [21.3, 27.7, 2, "30% C 2s, 29% H 1s"], [24.7, 32.9, 2, "57% C 2s, 26% H 1s"], [279.6, 435.5, 4, "99% C 1s", "DFT's"]], "BEB_cross_section_Å²": {"10 eV": 0.141, "12 eV": 0.663, "15 eV": 1.92, "20 eV": 4.36, "30 eV": 7.73, "50 eV": 10.1, "70 eV": 10.4, "100 eV": 9.8, "200 eV": 7.46, "500 eV": 4.23, "1000 eV": 2.53}, "its_peak": {"eV": 65, "Å²": 10.4}, "BEB_rate_coefficient_for_Maxwellian_electrons_m³_per_s": {"kT = 2 eV": 3.6e-16, "kT = 3 eV": 2.7e-15, "kT = 5 eV": 1.6e-14, "kT = 10 eV": 7.9e-14}, "agreement": "Its first level, at 8.88 eV, is 4% above ωB97M-V's vertical ionisation energy. Its peak is 8% above that on Hartree–Fock's levels, and its rate at kT = 3 eV is 4% above theirs."}, "in_ωB97M-V": {"dipole_moment_D": 1.35, "mean_polarisability_Å³": 8.12}, "atoms_in_ωB97X-D3(BJ)_Å": "P 0.000 0.000 0.000; H 1.278 -0.139 -0.607; C -0.822 -1.131 2.424; C 0.378 -1.035 1.482; H -1.122 -0.141 2.777; H -1.683 -1.576 1.917; H -0.590 -1.745 3.297; H 0.685 -2.031 1.145; H 1.242 -0.605 1.999", "run_times": ["ωB97X-D3(BJ) relaxations of a neutral species, with its vibrations, and its single points in four functionals and with spin–orbit coupling, and its ions at that structure, its Hartree–Fock orbitals and its dipole in small fields, in PySCF (9 atoms): 389 s on 4 vCPUs (AMD EPYC).", "ωB97X-D3(BJ) single points of a neutral and its cation, with the neutral's Hartree–Fock orbitals and G0W0 levels, in PySCF (9 atoms): 30 s on 4 vCPUs (AMD EPYC)."]}